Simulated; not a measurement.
{"property": "binding energies and charge levels of a defect pair", "host": "zinc-blende ZnTe", "formula": "ZnTe", "space_group": "F-43m", "defect": "N on a site of Te next to N on a site of Te", "symbol": "N_Te–N_Te", "method": "The defects' values and the gaps are calculated by DFT, and not measured. The main ones are the hybrid HSE06's, with r²SCAN's beside them where those were obtained. The program is the DFT code (and for some runs version 0.2.0), a plane-wave PAW code, at 420 eV, with one mean-value k-point in each supercell. In every functional the cell is held at r²SCAN's lattice, and the host's sites and the distances between them are r²SCAN's. At each charge r²SCAN relaxed many starts in the small cell (sites, bonds made or broken, spins and random moves), and the best of those in the main cell. HSE06 then relaxed the best few at the charges that might be stable, with further starts where a carrier might settle on one atom. Charged cells have Kumagai and Oba's correction (Phys. Rev. B 89, 195205), by our own code, with the static permittivity. Band edges are the perfect crystal's in the same functional, a hybrid's from a coarse mesh plus r²SCAN's change to a fine one, and they aren't shifted to the measured gap. As a check of the size, r²SCAN's lowest structures were relaxed again in the large cell. There is no spin–orbit coupling, dispersion term or vibrational energy. Each run's spin is collinear and fixed. Open shells with no net spin were tried only on dangling bonds in a covalent crystal, or where some moments had turned over by themselves. Holes on separate anions were mostly tried only with parallel spins, so their net spin is undecided.", "known_error": "Against 60 measured levels of pairs, most of them in Si and none a deep one in an oxide, this method's HSE06 missed by 0.09 eV on average and by at most 0.42, so close levels or spins may be in the wrong order, and 14 of the 60 came out metastable or at or beyond a band's edge. Against 18 measured binding energies HSE06 missed by 0.21 eV on average and by at most 0.74, nearly always binding too strongly. Other functionals' values weren't checked against measurements. Levels in wide-gap oxides and nitrides are probably less sure, since they move with the share of exact exchange. The large cell moved about 95% of r²SCAN's levels and bindings by 0.09 eV or less, though it tends to move a layered host's further. Searching 61 defects again, with three times the random moves, found a lower state in HSE06 for 5 of them, by 0.2 to 0.5 eV, and at 7 of 183 stable charges.", "definitions": "The two parts are nearest neighbours of their kinds of site, and an interstitial lies beside its partner or on an atom beside it. A binding energy is the separate parts' energy less the pair's, so it's positive where they attract. At a fixed charge the parts share it in the cheapest way that their counted states allow, which may leave a hole (h⁺) or an electron (e⁻) to the crystal. At a given Fermi level each has its own stable charge, and electrons come and go at that level. A neutral defect is the lowest of its neutral state and its charged ones with their carriers given to the crystal, at the band's edge or self-trapped. Each charge has the lowest sites, shape and spin that were found for it, so a level may join states on unlike sites. Levels are thermodynamic. Stable charges, structures and unlabelled values are HSE06's. A level at or just beyond an edge is of a localised state, and may lie inside the real gap, above all where HSE06's is too narrow. Another functional's values are for the same charges, from its own valence band, and may lie outside its own gap. They're left out where no such state was obtained in it, or its lowest isn't counted. A state isn't counted if a carrier has over 30% of its weight spread on the far half of the atoms, so shallow, hydrogen-like levels are missing, and such a donor or acceptor shows as charged across the gap. Nor is one in which the host breaks down at an extreme charge, by joining its anions with more holes than the parts bring or by further atoms leaving their sites, though most that have a milder charge's shape do count, as do most pairs with v_O at +2. Such states weren't searched in full. A state's energy is its cell's less the perfect cell's, with its electrons exchanged at the valence band's top and no reservoir for its atoms. Its nearest atoms are in Å from its middle. An atom's moment is the spin in its share of the cell, which can be a neighbour's dangling bond's. A small v is a vacancy.", "notes_with_values_in_HSE06_unless_they_name_another_method": ["Some of these results are doubtful; see the notes after them."], "band_gap_eV": {"HSE06": 2.24, "r2SCAN": 1.79}, "binding_energies": {"at_fixed_charge": [{"reaction": "N_Te(-1) + N_Te(-1) + 4 h⁺ → N_Te–N_Te(+2)", "binding_eV": {"HSE06": 2.3}}, {"reaction": "N_Te(-1) + N_Te(-1) → N_Te–N_Te(-2)", "binding_eV": {"HSE06": -0.66, "r2SCAN": -0.63, "r2SCAN_in_the_large_cell": -0.61}}], "by_fermi_level_in_HSE06": [{"fermi_level": "the valence band's top", "reaction": "N_Te(-1) + N_Te(-1) → N_Te–N_Te(+2) + 4 e⁻", "binding_eV": {"HSE06": 2.3}}, {"fermi_level": "mid-gap", "reaction": "N_Te(-1) + N_Te(-1) → N_Te–N_Te(-2)", "binding_eV": {"HSE06": -0.66}}, {"fermi_level": "the conduction band's bottom", "reaction": "N_Te(-1) + N_Te(-1) → N_Te–N_Te(-2)", "binding_eV": {"HSE06": -0.66}}], "between_neutral_defects_in_HSE06": {"binding_eV": {"HSE06": -0.12}, "with_their_carriers_in_the_crystal": ["N_Te–N_Te(-1)", "N_Te(-1)"]}}, "stable_charges_in_HSE06": [2, -2], "charge_transition_levels": [{"transition": "(+2/-2)", "above_valence_band_eV": {"HSE06": 0.74, "r2SCAN": 0.36, "r2SCAN_in_the_large_cell": 0.34}, "below_conduction_band_in_HSE06_eV": 1.5}], "levels_of_metastable_charges_between": [{"transition": "(+2/+1)", "above_valence_band_eV": {"HSE06": 1.45, "r2SCAN": 1.14}, "below_conduction_band_in_HSE06_eV": 0.79}, {"transition": "(-1/-2)", "above_valence_band_eV": {"HSE06": 0.54, "r2SCAN": 0.28}, "below_conduction_band_in_HSE06_eV": 1.7}], "parts_alone": {"N_Te": {"stable_charges_in_HSE06": [-1], "charge_transition_levels": []}}, "states": [{"method": "HSE06", "charge": 2, "stable_for_fermi_levels_eV": [0.0, 0.74], "net_spin_μB": 0, "structure": "One Zn lies between the sites, with 1 Zn at 2.47 Å and 2 Te at 2.84 Å. One N lies 0.44 Å from a 4-fold site of Te, with 1 N at 1.09 Å and 3 Zn at 2.81 to 3.52 Å. One N lies 0.75 Å from a 4-fold site of Te, with 1 N at 1.09 Å, 4 Zn at 3.28 to 3.85 Å and 4 Te at 3.81 to 4.07 Å. A 4-fold site of Te is empty, 1.71 Å from the Zn, 4.65 Å from the N and 3.58 Å from the N. A 4-fold site of Zn is empty, 1.50 Å from the Zn, 2.77 Å from the N and 2.03 Å from the N. The two empty sites are 2.65 Å apart.", "energy_eV": {"HSE06": 13205.142}, "of_which_Kumagai_Oba_correction_eV": 0.18, "nearest_atoms": ["Zn -1.09 -0.88 -1.09", "N 1.72 0.39 1.72", "N 0.96 0.62 0.97", "Zn -2.84 -0.76 -2.84", "Te 1.36 -2.24 -1.53", "Te -1.53 -2.24 1.36", "Zn 3.38 -1.17 3.38", "Zn 0.26 2.48 -3.45", "Zn -3.45 2.48 0.25", "Zn -0.43 2.58 3.46", "Zn 3.46 2.58 -0.43"], "next_state_found": {"method": "HSE06", "higher_by_eV": {"HSE06": 0.08}, "net_spin_μB": 0, "structure": "One Zn lies between the sites, with 1 Zn at 2.54 Å, 1 Te at 2.80 Å and 1 N at 3.23 Å. One N lies 0.57 Å from a 4-fold site of Te, with 1 N at 1.09 Å and 1 Zn at 2.66 Å. One N lies 0.59 Å from a 4-fold site of Te, with 1 N at 1.09 Å, 4 Zn at 3.23 to 3.73 Å and 4 Te at 3.80 to 4.07 Å. A 4-fold site of Te is empty, 1.38 Å from the Zn, 4.77 Å from the N and 3.73 Å from the N. A 4-fold site of Zn is empty, 1.75 Å from the Zn, 2.84 Å from the N and 2.20 Å from the N. The two empty sites are 2.65 Å apart."}}, {"method": "HSE06", "charge": 1, "stable_for_fermi_levels_eV": null, "net_spin_μB": 1, "structure": "One Zn lies between the sites, with 3 Zn at 2.65 to 3.06 Å, 2 Te at 2.94 Å and 1 N at 3.41 Å. One N lies 0.54 Å from a 4-fold site of Te, with 1 N at 1.09 Å and 1 Zn at 2.69 Å. One N lies 0.62 Å from a 4-fold site of Te, with 1 N at 1.09 Å, 6 Zn at 3.37 to 4.19 Å and 4 Te at 3.85 to 4.03 Å. A 4-fold site of Te is empty, 1.42 Å from the Zn, 4.75 Å from the N and 3.70 Å from the N. A 4-fold site of Zn is empty, 1.63 Å from the Zn, 2.83 Å from the N and 2.16 Å from the N. The two empty sites are 2.65 Å apart. Its largest moments, in μB, are 0.19 on Zn, 0.14 on Zn, 0.13 on Zn and 0.13 on Zn.", "energy_eV": {"HSE06": 13206.592}, "of_which_Kumagai_Oba_correction_eV": -0.007}, {"method": "HSE06", "charge": -1, "stable_for_fermi_levels_eV": null, "net_spin_μB": 1, "structure": "One N lies on a 4-fold site of Te, with 4 Zn at 1.93 to 1.99 Å. One N lies 0.63 Å from a 4-fold site of Te, with 3 Zn at 1.97 Å. Those two atoms are 4.98 Å apart. Its largest moments, in μB, are 0.88 on N.", "energy_eV": {"HSE06": 13207.557}, "of_which_Kumagai_Oba_correction_eV": 0.203}, {"method": "HSE06", "charge": -2, "stable_for_fermi_levels_eV": [0.74, 2.24], "net_spin_μB": 0, "structure": "One N lies on a 4-fold site of Te, with 4 Zn at 1.98 to 2.05 Å. One N lies on a 4-fold site of Te, with 4 Zn at 1.98 to 2.05 Å. Those two atoms are 3.82 Å apart.", "energy_eV": {"HSE06": 13208.095}, "of_which_Kumagai_Oba_correction_eV": 0.598, "nearest_atoms": ["N 1.35 0.00 1.35", "N -1.35 0.00 -1.35", "Zn 2.44 -1.23 2.44", "Zn -2.45 -1.23 -2.45", "Zn 2.60 1.15 0.32", "Zn -0.32 1.15 -2.60", "Zn -2.60 1.15 -0.32", "Zn 0.32 1.14 2.60", "Zn 0.00 -0.75 0.00"]}], "search": {"charges_tried": [-4, -3, -2, -1, 0, 1, 2, 3, 4], "r2SCAN_relaxations_in_the_small_cell": 522, "r2SCAN_relaxations_in_the_main_cell": 54, "HSE06_relaxations": 23}, "host_crystal": {"lattice": "relaxed in r²SCAN", "primitive_cell_Å": ["3.0569 -3.0569 0.0000", "-3.0569 0.0000 -3.0569", "3.0569 3.0569 0.0000"], "atoms_Å": ["Zn 0.0000 0.0000 0.0000", "Te 1.5284 -1.5284 -1.5284"], "static_permittivity_in_r2SCAN_xx_yy_zz": [10.5, 10.5, 10.5], "supercells": {"small": {"atoms": 64, "nearest_image_Å": 12.2}, "main": {"atoms": 216, "nearest_image_Å": 18.3, "matrix": [[-3, -6, -3], [-3, 0, 3], [-3, 0, -3]], "k_point": [0.23, -0.23, -0.25]}, "large": {"atoms": 384, "nearest_image_Å": 24.5}}}, "notes_on_the_results": {"notes_with_values_in_HSE06_unless_they_name_another_method": ["N_Te–N_Te(+2) has more of the host's atoms off their sites than at -2, so its further carriers may be held by the rearranged host as much as by the defect.", "For N_Te–N_Te(-1), 1 of 8 relaxations in HSE06 gave no result, so a lower state may be missing."]}, "run_times": ["search of many r²SCAN relaxations, four at a time, in the small cell, 11 runs (64 atoms): 1,354 to 4,032 s each on 16 vCPUs (AMD EPYC).", "r²SCAN relaxation, in the main cell, 56 runs: 6 to 42 s each on one H100.", "HSE06 band edges, in the primitive cell (2 atoms): 12 s on 32 vCPUs (AMD EPYC).", "r²SCAN band edges, in the primitive cell, 2 runs (2 atoms): 6 to 27 s each on 32 vCPUs (AMD EPYC).", "HSE06 relaxation, in the main cell, 23 runs: 19 to 8,469 s each on one H100.", "HSE06 relaxation, in the main cell, which ended unfinished: 862 s on 16 vCPUs (AMD EPYC).", "HSE06 run in the DFT code that was repeated with more memory, which ended unfinished: 2,199 s on 60 vCPUs (Intel Xeon).", "r²SCAN relaxation, in the large cell, 3 runs: 12 to 24 s each on one H100."]}